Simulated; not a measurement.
{"material": "amorphous Bi₆₂Ti₃₁Zn₇ oxide", "family": "optical oxide films and glasses", "design": {"base": "Bi", "second": "Zn", "second_percent": 7, "third": "Ti", "third_percent": 31, "fourth": null, "fourth_percent": 0}, "nominal_atomic_percent": {"Bi": 23.66, "O": 61.83, "Ti": 11.83, "Zn": 2.67}, "method": "One cell of this glass, which learned potentials quenched from the melt and DFT then relaxed. One cell's values scatter about the glass's. Springs kept the hot anions from pairing. So fast a quench leaves more disorder than a real glass has, and the composition may really crystallise or unmix. VASP then calculated the cells in r²SCAN+rVV10 at one k-point, without spin. A cell counts as relaxed if no force is over 0.15 eV/Å. A learned potential proposes how the ions follow a strain or a field, and directions in which it slides are pinned. That can leave one cell's modulus a fifth too high. The moduli are Voigt's averages, an upper bound. Neighbours are counted within 1.32 times the cation's usual distance to its three nearest anions, and their means are over the cations. The mean bond length averages each kind of bond's median. The formation energy is from the elements' crystals and molecules, whose runs had their own cutoff and k-meshes, with no correction. The electrons' responses are plain r²SCAN's. The spectrum is of independent electrons on a finer mesh, with the empty bands raised by HSE06's shift. Tauc's line is fitted where α is 30,000 to 200,000 per cm, and no gap is given where it ends well below the cells' lowest transitions. The index is at 633 nm, from ε∞ in a finite field, with that spectrum's dispersion.", "check_against_measurements": {"summary": "Against measurements on dense films and bulk glasses of oxides and oxynitrides, this method's mean error, and its root-mean-square error in a change, were: density 1% low and 5% (45 cases); Young's modulus 18% low and 21% (29 cases); index 1% high and 3% (34 cases); dielectric constant κ 3% low and 37% (76 cases); Tauc gap 13% low and 23% (31 cases, and 1 with no value). Over amorphous materials of all sorts, they were 1% high and 2% for 50 bond lengths, and 1% high and 13% for 53 coordination numbers. No formation energy or thermal conductivity was compared.", "properties": {"density": {"bar": "met", "least_change_taken_as_resolved": "12%"}, "Young's modulus": {"bar": "missed, with an error in a change of 21% (23% among films), against a bar of 11% and 64% for predicting no change", "least_change_taken_as_resolved": "26%"}, "refractive index": {"bar": "missed, with an error in a change of 4.1% among films, against a bar of 3.5% and 19% for predicting no change", "least_change_taken_as_resolved": "7%"}, "dielectric constant κ": {"bar": "missed, with an error in a change of 37% (45% among films), against a bar of 15% and 90% for predicting no change", "least_change_taken_as_resolved": "57%"}, "Tauc gap": {"bar": "missed, with an error in a change of 23%, against a bar of 9% and 39% for predicting no change", "least_change_taken_as_resolved": "26%"}, "mean bond length": {"bar": "missed, with an error in a change of 2.7% among films, against a bar of 2% and 22% for predicting no change", "least_change_taken_as_resolved": "4%"}, "mean coordination number": {"bar": "missed, with an error in a change of 13% (15% among films), against a bar of 10% and 69% for predicting no change", "least_change_taken_as_resolved": "17%"}}}, "atoms_in_the_cell": {"Bi": 24, "O": 62, "Ti": 12, "Zn": 2}, "density_g_per_cm3": 7.545, "youngs_modulus_gpa": 85.191, "mean_coordination": 5.421, "mean_bond_length_angstrom": 2.177, "formation_energy_ev_per_atom": -2.058, "bulk_modulus_gpa": 63.902, "shear_modulus_gpa": 33.335, "failures": [], "structure_from_the_learned_potential": {"cubic_cell_side_angstrom": 11.449, "positions_angstrom": {"Bi": [[0.64, 7.264, 3.49], [5.021, 8.668, 0.12], [6.724, 10.424, 3.101], [1.032, 2.442, 8.366], [8.998, 7.092, 0.874], [11.396, 9.724, 7.971], [10.322, 4.524, 10.276], [8.985, 8.376, 4.408], [8.83, 10.991, 10.899], [1.234, 7.491, 11.194], [1.769, 10.398, 4.955], [10.037, 4.579, 3.222], [7.657, 0.456, 6.454], [5.792, 6.53, 6.658], [5.139, 1.514, 0.48], [3.79, 5.152, 10.107], [10.111, 0.909, 3.805], [0.42, 5.91, 6.74], [5.665, 5.141, 1.784], [0.114, 1.433, 0.361], [8.874, 4.004, 6.568], [8.453, 8.04, 8.532], [4.645, 2.695, 7.595], [2.013, 4.006, 1.723]], "O": [[10.664, 7.798, 7.579], [10.331, 0.069, 1.718], [7.919, 8.731, 2.551], [5.124, 3.264, 3.852], [1.863, 10.74, 2.653], [1.452, 9.267, 9.343], [5.423, 1.258, 9.571], [4.786, 9.47, 2.193], [8.696, 1.987, 5.225], [5.784, 9.038, 4.5], [3.401, 2.687, 5.594], [7.67, 0.216, 9.215], [1.026, 3.825, 6.206], [4.643, 0.601, 2.494], [6.241, 1.225, 4.895], [0.967, 1.053, 5.729], [4.371, 8.239, 6.95], [3.761, 11.26, 5.094], [1.856, 9.135, 6.873], [5.776, 3.7, 9.236], [9.735, 9.383, 9.568], [11.412, 2.75, 3.711], [4.628, 4.732, 6.61], [5.693, 10.754, 11.355], [2.293, 5.699, 0.292], [10.076, 3.124, 0.874], [7.941, 3.722, 10.412], [4.76, 6.229, 4.46], [7.635, 5.33, 7.722], [7.584, 2.371, 7.753], [8.335, 5.113, 1.303], [2.552, 1.842, 3.436], [7.542, 4.232, 4.769], [9.856, 6.874, 2.936], [3.993, 9.878, 9.315], [2.579, 4.606, 3.754], [8.296, 6.555, 10.022], [0.563, 8.237, 1.656], [4.366, 7.035, 1.911], [5.825, 5.711, 11.17], [3.126, 0.515, 0.28], [1.909, 0.621, 9.175], [3.016, 9.379, 0.332], [2.795, 8.438, 4.016], [10.306, 5.584, 5.337], [7.579, 1.531, 11.439], [10.937, 9.141, 4.084], [2.931, 3.341, 8.614], [10.804, 6.4, 11.265], [0.367, 5.323, 2.339], [6.7, 3.094, 1.976], [5.769, 10.939, 7.377], [10.208, 0.996, 10.266], [5.531, 6.367, 8.795], [8.597, 2.035, 2.754], [0.742, 10.721, 11.352], [10.812, 4.821, 8.157], [0.687, 3.288, 10.324], [6.8, 9.183, 9.524], [4.142, 3.857, 0.92], [2.83, 7.021, 9.137], [8.365, 10.536, 4.644]], "Ti": [[1.432, 2.584, 4.937], [4.415, 7.906, 3.515], [2.259, 10.773, 10.343], [7.125, 2.146, 9.528], [6.866, 5.312, 9.536], [3.082, 8.578, 8.252], [8.24, 3.061, 0.877], [4.079, 4.445, 4.754], [5.883, 10.736, 9.247], [3.358, 10.756, 1.715], [4.115, 1.462, 4.181], [7.167, 2.669, 3.942]], "Zn": [[4.893, 9.901, 6.017], [0.186, 10.1, 1.769]]}}, "structure_relaxed_by_dft": {"cubic_cell_side_angstrom": 11.389, "positions_angstrom": {"Bi": [[0.616, 7.224, 3.448], [5.01, 8.565, 0.109], [6.677, 10.439, 3.006], [0.991, 2.491, 8.31], [8.923, 7.045, 0.886], [11.306, 9.72, 7.909], [10.25, 4.453, 10.242], [8.91, 8.37, 4.367], [8.82, 10.936, 10.879], [1.207, 7.445, 11.072], [1.729, 10.314, 4.89], [9.969, 4.509, 3.218], [7.66, 0.414, 6.476], [5.798, 6.496, 6.618], [5.057, 1.573, 0.473], [3.775, 5.094, 10.08], [10.06, 0.822, 3.793], [0.456, 5.947, 6.7], [5.678, 5.092, 1.807], [0.137, 1.454, 0.385], [8.889, 3.967, 6.545], [8.406, 7.99, 8.498], [4.623, 2.642, 7.574], [1.991, 3.997, 1.713]], "O": [[10.561, 7.788, 7.446], [10.215, 0.049, 1.661], [7.868, 8.711, 2.484], [5.117, 3.246, 3.869], [1.823, 10.704, 2.589], [1.455, 9.218, 9.257], [5.384, 1.223, 9.488], [4.754, 9.463, 2.174], [8.685, 1.964, 5.217], [5.791, 9.021, 4.455], [3.367, 2.68, 5.563], [7.648, 0.216, 9.17], [1.021, 3.815, 6.193], [4.592, 0.627, 2.465], [6.223, 1.18, 4.88], [0.92, 1.037, 5.722], [4.356, 8.194, 6.879], [3.725, 11.21, 5.07], [1.815, 9.053, 6.79], [5.724, 3.665, 9.222], [9.738, 9.317, 9.526], [11.356, 2.735, 3.687], [4.61, 4.707, 6.602], [5.627, 10.694, 11.294], [2.365, 5.765, 0.382], [10.024, 3.16, 0.937], [7.871, 3.669, 10.388], [4.774, 6.226, 4.471], [7.633, 5.292, 7.716], [7.448, 2.326, 7.677], [8.189, 5.068, 1.361], [2.522, 1.88, 3.4], [7.526, 4.206, 4.789], [9.78, 6.847, 2.956], [3.974, 9.814, 9.234], [2.599, 4.652, 3.721], [8.286, 6.49, 9.995], [0.513, 8.189, 1.596], [4.526, 7.055, 1.911], [5.814, 5.682, 11.135], [3.076, 0.528, 0.243], [1.91, 0.605, 9.025], [2.969, 9.293, 0.303], [2.789, 8.404, 3.956], [10.208, 5.518, 5.367], [7.54, 1.477, 0.018], [10.886, 9.137, 4.051], [2.913, 3.336, 8.607], [10.734, 6.28, 11.269], [0.348, 5.295, 2.344], [6.633, 3.007, 1.996], [5.797, 10.851, 7.338], [10.14, 1.081, 10.212], [5.517, 6.356, 8.774], [8.55, 2.001, 2.758], [0.708, 10.698, 11.218], [10.913, 4.85, 8.193], [0.734, 3.285, 10.35], [6.791, 9.125, 9.555], [4.121, 3.809, 0.86], [2.752, 6.941, 9.022], [8.374, 10.573, 4.514]], "Ti": [[1.395, 2.562, 4.923], [4.444, 7.896, 3.53], [2.255, 10.733, 10.223], [7.09, 2.105, 9.489], [6.84, 5.271, 9.499], [3.044, 8.502, 8.165], [8.184, 2.996, 0.923], [4.063, 4.431, 4.753], [5.834, 10.657, 9.239], [3.326, 10.677, 1.659], [4.08, 1.462, 4.16], [7.138, 2.623, 3.967]], "Zn": [[4.865, 9.876, 5.98], [0.161, 10.047, 1.689]]}}, "run_times": ["melt and quench on the learned potential PET-MAD-S 1.6 (with VASP's single points, to correct its pressure), 6 runs (100 to 102 atoms): 5,431 to 8,345 s each on 4 vCPUs (AMD EPYC).", "r²SCAN+rVV10 relaxation in VASP, 6 runs (100 to 102 atoms): 1,578 to 20,137 s each on 16 vCPUs (AMD EPYC, Intel Xeon).", "r²SCAN response to a field in VASP, 2 runs (100 to 102 atoms): 1,846 to 5,727 s each on 16 vCPUs (AMD EPYC, Intel Xeon).", "a step, with no result, 2 runs: 3,168 to 3,882 s each on 16 vCPUs (AMD EPYC).", "r²SCAN+rVV10 elastic constants in VASP, 4 runs (100 to 102 atoms): 3,069 to 8,630 s each on 16 vCPUs (AMD EPYC).", "HSE06 levels in VASP, 3 runs (100 to 102 atoms): 366 to 423 s each on 16 vCPUs (AMD EPYC).", "r²SCAN optical spectrum in VASP, 3 runs (100 to 102 atoms): 943 to 1,550 s each on 16 vCPUs (AMD EPYC).", "r²SCAN+rVV10 force constants in VASP (100 atoms): 1,470 s on 16 vCPUs (AMD EPYC).", "r²SCAN response to a field in VASP, with no result: 6,857 s on 16 vCPUs (Intel Xeon)."]}